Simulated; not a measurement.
{"formula": "Y3Ga5O12", "space_group": "Ia-3d", "property": "the gap, split-off energies, and Rashba and valley splittings of an insulator", "method": {"name": "a study of the band edges with spin–orbit coupling, starting from the crystal as relaxed in r²SCAN", "program": "dft", "settings": {"functional": "r2SCAN"}, "run_in": "r²SCAN with spin–orbit coupling", "as_run": ["The DFT code calculated the crystal again in r²SCAN with spin–orbit coupling, self-consistently and with no atom moved."], "in_general": "The DFT code finds the band edges self-consistently with spin–orbit coupling, on the ground state's structure. A Rashba or other linear coefficient is half the slope at which the spins' branches part, from where time reversal joins them. In r²SCAN, split-off energies lie typically 5% under the measurements in Carrier and Wei (arXiv:cond-mat/0403409). One giant Rashba splitting matches Sakano's photoemission (arXiv:1205.3005). The gaps are too narrow. The DFT code gives the levels and spins. Our own scripts take their differences and slopes, and take the crystal field out of a split-off energy by Hopfield's model."}, "notes": ["The DFT code calculated the crystal again in r²SCAN with spin–orbit coupling, self-consistently and with no atom moved.", "The crystal has an inversion, which with time reversal keeps every level twofold, so no band's spins are split."], "structure": {"cell": {"a": 12.282}, "sites": [["Y", "24c", 0.125, 0, 0.25], ["Ga", "16a", 0, 0, 0], ["Ga", "24d", 0.375, 0, 0.25], ["O", "96h", 0.0276, 0.0552, 0.6499]], "relaxed_in": "r²SCAN", "starting_structure": "a measured one from the Crystallography Open Database"}, "values": {"band_gap_with_spin–orbit_coupling_in_r²SCAN_in_eV": 4.26, "split-off_energy_of_the_valence_edge_in_r²SCAN_in_eV": null, "spin_splitting_at_the_valence_edge_in_r²SCAN_in_meV": 0, "linear_coefficient_of_the_valence_edge's_spin_splitting_in_r²SCAN_in_eV_Å": 0, "share_of_Rashba's_pattern_in_the_valence_edge's_spins_in_r²SCAN_in_%": 0, "share_of_the_valence_edge's_spins_on_one_axis_in_r²SCAN_in_%": null, "overall_share_of_the_valence_edge's_spins_on_one_axis_in_r²SCAN_in_%": null, "split-off_energy_of_the_conduction_edge_in_r²SCAN_in_eV": null, "spin_splitting_at_the_conduction_edge_in_r²SCAN_in_meV": 0, "linear_coefficient_of_the_conduction_edge's_spin_splitting_in_r²SCAN_in_eV_Å": 0, "share_of_Rashba's_pattern_in_the_conduction_edge's_spins_in_r²SCAN_in_%": 0, "share_of_the_conduction_edge's_spins_on_one_axis_in_r²SCAN_in_%": null, "overall_share_of_the_conduction_edge's_spins_on_one_axis_in_r²SCAN_in_%": null, "valley_splitting_of_the_valence_edge_in_r²SCAN_in_meV": 0}, "notes_on_the_results": {"notes": ["Band gap with the coupling: 4.26 eV, direct, at Γ, against 4.27 eV without it.", "Without the coupling, neither edge is a threefold level that lies clear of the other bands, so no split-off energy is given."]}, "run_times": {"this_calculation": ["r²SCAN+SOC single point with band energies (80 atoms, 3×3×3 k-mesh, with a search for the band edges over many further k-points): 62 min on 16 vCPUs (Intel Xeon)."]}}